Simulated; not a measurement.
{"formula": "KNaTiBr6", "space_group": "P312", "property": "spin–orbit splittings at the band edges", "method": {"name": "r²SCAN with spin–orbit coupling", "program": "dft", "known_error": "In our tests on 11 semiconductors with no atom heavier than tellurium, r²SCAN's split-off energies were typically 5% under the measured ones (in Carrier and Wei, arXiv:cond-mat/0403409), while its gaps are usually too narrow, and its spin splittings have had only one test against measurement (Sakano et al., arXiv:1205.3005)."}, "notes": ["The bands, and so the gap, were made self-consistent with spin–orbit coupling, with no atom moved.", "Coordinates of k are in the reciprocal axes of the conventional cell.", "The remaining notes are on the crystal's structure and ground state.", "The gap of a halide in r²SCAN+rVV10 is typically 25 to 35% too narrow, by our tests."], "caution": "Some of these results are doubtful; see the notes after them.", "structure": {"cell": {"a": 7.142, "c": 6.602}, "sites": [["K", "1a", 0, 0, 0], ["Na", "1d", "1/3", "2/3", 0.5], ["Ti", "1f", "2/3", "1/3", 0.5], ["Br", "6l", 0.3889, 0.0398, 0.7229]], "relaxed_in": "r²SCAN+rVV10", "starting_structure": "a calculated one from the Alexandria database"}, "values": {"r²SCAN_gap_without_the_coupling_eV": 1.96, "r²SCAN_gap_with_the_coupling_eV": 1.87, "valence_top_at": "near k = (0.25, 0, 0)", "conduction_bottom_at": "Γ", "valence_spin_splitting_meV": 33, "conduction_spin_splitting_meV": 0, "conduction_spin_splitting_coefficient_α_eV_Å": "under 0.05"}, "ground_state": {"method": "r²SCAN+rVV10", "program": "dft", "energy_above_hull_meV_per_atom": 50, "magnetic_order": "none"}, "notes_on_the_results": {"notes": ["Without the coupling, the conduction edge at Γ has three levels within 163 meV. With it, the second pair of levels there lies 149 meV higher than the first, and the third 189 meV higher. The closest fit to one threefold level has a split-off energy of 55 meV. That doesn't count as a value, since unrelated levels can fit an energy so far under their spread by chance.", "Without the coupling, the valence edge isn't a threefold level that lies clear of the other bands, so it gets no split-off energy.", "Spins at the valence edge: the band's two branches lie 33 meV apart. The edge is a valley away from the k-points at which time reversal makes them meet, so it has no linear coefficient.", "Spins at the conduction edge: the band's two branches lie within 1 meV of each other. Near Γ they have no splitting that is linear in k, or one with a coefficient under 0.05 eV Å."]}, "run_times": {"this_property": ["r²SCAN single point, 2 runs (9 atoms): 12 s (4×4×4 k-mesh) and 18 s (150 k-points) on 4 vCPUs (Intel Xeon).", "r²SCAN single point with band energies, 2 runs (9 atoms, 4×4×4 k-mesh): 21 s (bands at 49 k-points) and 21 s (bands at 27 k-points) on 4 vCPUs (Intel Xeon).", "r²SCAN+SOC single point with band energies (9 atoms, 4×4×4 k-mesh, with a search for the band edges over many further k-points): 23 s on 16 vCPUs (Intel Xeon).", "Together these used 11 vCPU-minutes."]}}